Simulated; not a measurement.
{"formula": "K2NaMoF6", "space_group": "Fm-3m", "property": "magnetic ground state among collinear orders", "method": {"name": "r²SCAN+U (U = 2.7 eV on Mo)", "program": "our DFT code", "known_error": "On oxides and halides with a U in our tests, it told rightly whether a magnet has a net moment or is an antiferromagnet in 158 of 184, missed measured ordered moments by 0.3 μB on average, and gave an order to 10 of 11 that really have none. Its competing phases and elements may have used one too. Put on one zero, their energies agreed within 0.13 meV per atom in nine of ten, but about one magnetic run in fifty ended in another state."}, "notes": ["The moments are spins alone, and a site's is that within a sphere whose radius is about 0.4 of its atom's shortest bond. That holds only a third to three quarters of a 4d or 5d ion's spin.", "A real form can lie above another if it is made at high pressure or temperature. DFT can also misrank two forms, as r²SCAN puts rutile above anatase, and hcp Co above bcc.", "The gap in r²SCAN+U may be too narrow, but a U on Mo or W can also open a gap in a crystal that is really a metal."], "caution": "Some of these results are doubtful; see the notes after them.", "values": {"magnetic_order": "ferromagnetic", "kind_of_order_is_decided_in_this_method": false, "net_moment_μB_per_formula_unit": 3.0, "magnetisation_T": 0.23, "site_moments_μB": {"Mo": 1.72, "F": 0.04}, "list_of_orders": [{"order": "spins opposed in 2/3 of the Mo–Mo pairs at 6.01 Å", "energy_meV_per_magnetic_atom": -0.2}, {"order": "spins opposed in half of the Mo–Mo pairs at 6.01 Å", "energy_meV_per_magnetic_atom": -0.2}, {"order": "parallel spins", "energy_meV_per_magnetic_atom": 0}, {"order": "no moments", "energy_meV_per_magnetic_atom": 3838}]}, "structure": {"cell": {"a": 8.498}, "sites": [["K", "8c", 0.25, 0.25, 0.25], ["Na", "4a", 0, 0, 0], ["Mo", "4b", 0.5, 0.5, 0.5], ["F", "24e", 0.2585, 0, 0]], "relaxed_in": "r²SCAN+U (U = 2.7 eV on Mo)", "starting_structure": "a measured one from the Crystallography Open Database"}, "ground_state": {"method": "r²SCAN+U", "program": "our DFT code", "energy_above_hull_meV_per_atom": 8}, "repeats": [{"of": "relaxation and ground state", "report": ["VASP relaxed K₂NaMoF₆ again in r²SCAN+U, from our DFT code's structure but with its own starting spins, with VASP's own PAW files. Our DFT code's values are in brackets.", "It has space group Fm-3m, with a = 8.489 Å (8.498 Å), and no atom shifted by more than 0.002 Å within the cell.", "Formation energy: −2.965 eV per atom (−3.009).", "Volume: 15.29 Å³ per atom (15.34).", "Gap: 3.82 eV (4.31).", "Net moment: 3.00 μB per formula unit (3.00).", "Largest site moment: 1.75 μB (1.72).", "VASP's U acts within its atomic spheres, on other orbitals than our DFT code's, so the codes differ more than they would without a U. VASP's fitted energies for Mo and F were matched to our DFT code's results, so the formation energies agree partly by construction.", "Magnetism: undecided, since the lowest states are too close to rank with confidence. One has opposed spins and no net moment, and the results here are for another, which is ferromagnetic, with a net moment of 3.00 μB per formula unit (μ₀M = 0.229 T). The moments within atomic spheres, whose radii are about 0.4 of each atom's shortest bond and so grow with it, are Mo 1.75, F 0.04 μB.", "No state is clearly lower than this one, of those found from five collinear starts. On the structure relaxed from parallel spins, rougher runs with fewer k-points give the states these energies in meV per Mo, by the share of Mo–Mo pairs that are opposed: 1/4 at 6.00 Å, −2.2; half at 6.00 Å, −0.9; parallel, 0; 2/3 at 6.00 Å, +19.0. With the full k-points, and relaxed only where that promised a gain, the best other state lies 0.5 meV per Mo lower. That is within these runs' error, and here parallel spins are shown. The gap depends on the order: in r²SCAN+U and on the same k-points, the other state, with opposed spins and no net moment, has a gap that is 0.12 eV wider. The list leaves out the state without moments, which lies at +3454."], "run_times": {"this_calculation": ["VASP, r²SCAN+U single point, 7 runs: from 84 s (10 atoms, 4×4×4 k-mesh, light settings) to 8.1 min (10 atoms, 256 k-points, spin-polarised) on 4 vCPUs, summing to 31 min.", "VASP, r²SCAN+U single point, 3 runs (40 atoms, spin-polarised): from 8.2 min (16 k-points, light settings) to 27 min (49 k-points) on 16 vCPUs, summing to 59 min.", "The learned potential PET-OMat, finite-difference Hessian to precondition DFT's relaxation (10 atoms): 10 s on 4 vCPUs (AMD EPYC).", "VASP, r²SCAN+U relaxation (10 atoms, 3×3×3 k-mesh, spin-polarised, 3 steps): 5.2 min on 16 vCPUs (AMD EPYC).", "VASP, r²SCAN+U single point with band energies (10 atoms, 256 k-points, bands at 62 k-points, spin-polarised): 6.4 min on 16 vCPUs (AMD EPYC).", "Together these used 21 vCPU-hours."]}}], "notes_on_the_results": {"notes": ["By their coarse meshes of k-points, the list's energies can be several meV off.", "The lowest orders that were compared lie within 1 meV per magnetic atom of each other, so in this method the crystal would order only below about 10 K, if at all, unless other pairs of spins couple more strongly.", "The crystal lies 8 meV per atom above another structure of this formula, one from Alexandria in space group P2_1/c.", "The magnetic order is undecided, since the lowest states are too close to rank with confidence. One of them has opposed spins and no net moment, and the values are for another.", "No state is clearly lower than this one, of those found from four collinear starts. The list's distances and energies, per Mo, are from rougher runs with fewer k-points, on the structure relaxed from parallel spins. With the full k-points, and relaxed only where that promised a gain, the best other state lies 0.2 meV per Mo lower. That is so slight that parallel spins are shown by convention. The gap depends on the order: in r²SCAN+U and on the same k-points, another state, with opposed spins and no net moment, has a gap that is 0.11 eV wider. In the list, the state at +3838 is a metal."]}}